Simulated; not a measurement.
{"formula": "Cs3PaTe8", "space_group": "I-42m", "property": "spin–orbit splittings at the band edges", "method": {"name": "r²SCAN with spin–orbit coupling", "program": "dft", "known_error": "In our tests on 11 semiconductors with no atom heavier than tellurium, r²SCAN's split-off energies were typically 5% under the measured ones (in Carrier and Wei, arXiv:cond-mat/0403409), while its gaps are usually too narrow, and its spin splittings have had only one test against measurement (Sakano et al., arXiv:1205.3005)."}, "notes": ["The bands, and so the gap, were made self-consistent with spin–orbit coupling, with no atom moved.", "Coordinates of k are in the reciprocal axes of the conventional cell.", "The remaining notes are on the crystal's structure and ground state.", "Few compounds of Pa have been made, so a missing competing phase is likelier than usual.", "Without spin–orbit coupling, a narrow gap in r²SCAN+rVV10 of a compound of Sb, Te, Hg or Tl can be too wide as well as too narrow.", "With spin–orbit coupling a gap in r²SCAN+rVV10 is usually too narrow, so it needn't be nearer the real one than the gap without."], "caution": "Some of these results are doubtful; see the notes after them.", "values": {"r²SCAN_gap_without_the_coupling_eV": 1.02, "r²SCAN_gap_with_the_coupling_eV": 0.86, "valence_top_at": "zone-boundary point k = (0.5, 0.5, 0)", "conduction_bottom_at": "near k = (0.5, 0, 0.33)", "valence_spin_splitting_meV": 0, "valence_spin_splitting_coefficient_α_eV_Å": 0.09, "conduction_spin_splitting_meV": 25, "conduction_spin_splitting_coefficient_α_eV_Å": 0.15}, "structure": {"cell": {"a": 9.763, "c": 11.075}, "sites": [["Cs", "2a", 0, 0, 0], ["Cs", "4d", 0, 0.5, 0.25], ["Pa", "2b", 0, 0, 0.5], ["Te", "8i", 0.1377, 0.1377, 0.2852], ["Te", "8i", 0.2254, 0.2254, 0.5089]], "relaxed_in": "r²SCAN+rVV10", "starting_structure": "a calculated one from the Alexandria database"}, "ground_state": {"method": "r²SCAN+rVV10", "program": "dft", "energy_above_hull_meV_per_atom": 24, "magnetic_order": "none"}, "notes_on_the_results": {"notes": ["r²SCAN's gap with the coupling, 0.86 eV, is well under HSE06's with spin–orbit coupling, 1.47, which can make the spin splittings many times too large.", "Without the coupling, the conduction edge at the zone-boundary point k = (0.5, 0, 0.5) has three levels within 144 meV. With it, the second pair of levels there lies 103 meV higher than the first, and the third 174 meV higher. The closest fit to one threefold level has a split-off energy of 83 meV. That doesn't count as a value, since they may be unrelated f levels of Pa.", "Without the coupling, the valence edge isn't a threefold level that lies clear of the other bands, so it gets no split-off energy.", "Spins at the valence edge: the band's two branches lie within 1 meV of each other. Near the zone-boundary point k = (0.5, 0.5, 0) they part by 2αk, with a linear coefficient α of 0.09 eV Å along [1 1 0], under 0.05 along [1 −1 0], and next to nothing at right angles to both. The spins mix Rashba's pattern with Dresselhaus's. Their component along any one axis makes up at most 89% of their squared length, with each direction of k weighted by its splitting squared. The points that are equivalent to it, or nearly, have other axes, and over them all the share is 50%. Rashba's pattern makes up 82% of the spins' squared length, with the same weights.", "Spins at the conduction edge: the band's two branches lie 25 meV apart. The edge lies 0.095 Å⁻¹ from the zone-boundary point k = (0.5, 0, 0.5), where time reversal makes them meet, and 7.5 meV lower than the band there. Near that point they part by 2αk, with a linear coefficient α of 0.15 eV Å roughly along [1 0 3] and next to nothing across it. The spins keep mostly to one axis, along [1 0 3]. Their component along it makes up 100% of their squared length, with each direction of k weighted by its splitting squared. The points that are equivalent to it, or nearly, have other axes, and over them all the share is 91%. Rashba's pattern makes up 1% of the spins' squared length, with the same weights."]}, "run_times": {"this_property": ["r²SCAN single point, 2 runs (12 atoms): 23 s (16 k-points) and 45 s (72 k-points) on 4 vCPUs (Intel Xeon).", "r²SCAN single point with band energies (12 atoms, 16 k-points, bands at 38 k-points): 17 s on 16 vCPUs (Intel Xeon).", "r²SCAN single point with band energies, 2 runs (12 atoms, 16 k-points): 68 s (bands at 29 k-points) and 76 s (bands at 32 k-points) on 4 vCPUs (Intel Xeon).", "r²SCAN+SOC single point with band energies (12 atoms, 16 k-points, with a search for the band edges over many further k-points): 2.2 min on 16 vCPUs (Intel Xeon).", "Together these used 54 vCPU-minutes."]}}